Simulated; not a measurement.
{"formula": "ScPdAs", "space_group": "Pnma", "property": "optical response and colour of a metal", "method": {"name": "r²SCAN", "program": "dft", "known_error": "In our tests on 21 metals, its reflectance near 633 nm missed the measured one by 4 percentage points in the median, but by 19 to 28 in copper, TiN and AuAl₂, and in an earlier test by 38 in VN."}, "notes": ["The spectrum is that of independent particles, without local fields or spin–orbit coupling. The free electrons' damping isn't calculated, but taken as 0.1 eV. The transitions between bands are smeared by 0.1 eV, and their lifetimes, which would smooth peaks and dips, are left out.", "A reflectance is a flat surface's at normal incidence, and the colour is that of its mirror reflection in daylight. They and ε are means over polarisations. The film is free-standing and has that mean ε, and the sunlight is AM1.5G. The sphere is far smaller than the wavelength, and a value for a range is a mean over photon energy."], "caution": "Some of these results are doubtful; see the notes after them.", "structure": {"cell": {"a": 6.733, "b": 3.937, "c": 7.732}, "sites": [["Sc", "4c", 0.0383, 0.25, 0.1878], ["Pd", "4c", 0.1384, 0.25, 0.5624], ["As", "4c", 0.238, 0.25, 0.8765]], "relaxed_in": "r²SCAN", "starting_structure": "a calculated one from the Alexandria database"}, "values": {"unscreened_plasma_energy_of_free_electrons_eV": null, "polarisation_of_plasmon_and_onset": "none, as they are those of the mean ε", "lowest_plasmon_eV": null, "interband_onset_eV": null, "reflectance_percent": {"450 nm": 49, "550 nm": 52, "633 nm": 52, "650 nm": 52}, "permittivity_at_633_nm": {"ε1": 12, "ε2": 24}, "interband_ε2": {"0.5 eV": 7.4, "0.75 eV": 15, "1 eV": 15, "1.25 eV": 14, "1.5 eV": 20, "2 eV": 23, "3 eV": 16, "5 eV": 6.8}, "colour_CIELAB": {"L*": 77, "a*": 1, "b*": 3, "C*": 3}, "sunlight_absorbed_by_an_opaque_piece_percent": 51, "daylight_through_a_10_nm_film_percent": 20, "width_of_hyperbolic_range_eV": 0.0, "absorption_of_a_small_sphere_in_water_um2_per_um3": {"400 to 700 nm": 11, "700 to 1350 nm": 2.7}, "mean_interband_ε2_from_800_to_2500_nm": 14}, "ground_state": {"method": "r²SCAN", "program": "dft", "energy_above_hull_meV_per_atom": 0, "magnetic_order": "none"}, "notes_on_the_results": {"notes": ["In this method it is a semimetal, whose few free carriers depend on how the Fermi level is smeared. Their plasma energy comes out about 0.6 eV (0.4 along a, 0.9 along b and 0.5 along c), which is too rough to count as a value, and the plasmon gets none either.", "Up to 8 eV, the mean ε₂ of the transitions between bands has a local peak of 24 at 1.9 eV. It is already over 1 at 0.3 eV, the lowest energy that is looked at, so no onset is given.", "At 633 nm, depending on the polarisation, it reflects 54% along a, 49% along b and 53% along c, a contrast of 6 points by the unrounded values.", "The absorption of a small sphere of it in water has no strong, clear peak between 0.5 and 5 eV, but rises to 55 μm² per μm³ by 5 eV. The sphere's plasmon needs ε₁ near −3.5 and a small ε₂.", "From 3.07 eV to 5.03 eV, ε₁ is negative for one polarisation and positive for another, and that is the widest of several such stretches. But to count as hyperbolic it has to be larger in size than ε₂ in both, and no such range is 0.05 eV wide. Within that stretch it comes nearest at 3.23 eV, where ε is 3.2 + 15i along a, 0.39 + 13i along b and −3.5 + 17i along c.", "The remaining notes are on the crystal's structure and ground state.", "The ground state's bands, in r²SCAN, touch or overlap only slightly, and that functional can close a real gap."]}, "run_times": {"this_property": ["r²SCAN single point with independent-particle optics (12 atoms, 320 k-points, 160-point k-mesh for the optics, 189 bands, k·p interpolation between the k-points): 2.8 min on 4 vCPUs (AMD EPYC)."]}}